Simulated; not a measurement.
{"formula": "CaZn3F8", "space_group": "Cm", "property": "refractive index and optical absorption", "method": {"name": "r²SCAN by independent particles, moved to HSE06's gap, without excitons, local fields, phonons or spin–orbit coupling", "program": "dft", "known_error": "In our tests on 54 crystals with direct gaps over 1.2 eV, it missed the refractive index measured below the gap by 3% on average, while Abbe numbers were about a quarter too high, and absorption near the edge was often only half the measured."}, "notes": ["The onsets rest on HSE06's gap, which is too narrow in such halides, and leave out excitons, which lower a real edge and so take back part of that error. In our tests on five, that gap lay from 1.5 eV under the measured edge of absorption to 0.3 above it.", "The remaining notes are on the crystal's structure and ground state.", "The gap of a halide in r²SCAN is typically 25 to 35% too narrow, by our tests."], "structure": {"cell": {"a": 12.441, "b": 3.9, "c": 6.498, "beta": 95.26}, "sites": [["Ca", "2a", 0, 0, 0], ["Zn", "2a", 0.1715, 0, 0.5673], ["Zn", "2a", 0.282, 0, 0.1366], ["Zn", "2a", 0.4728, 0, 0.5203], ["F", "2a", 0.1365, 0, 0.2487], ["F", "2a", 0.1794, 0, 0.8729], ["F", "2a", 0.3141, 0, 0.462], ["F", "2a", 0.4589, 0, 0.2098], ["F", "2a", 0.4603, 0, 0.8263], ["F", "2a", 0.6403, 0, 0.5563], ["F", "2a", 0.819, 0, 0.0864], ["F", "2a", 0.9989, 0, 0.5697]], "relaxed_in": "r²SCAN", "starting_structure": "a calculated one from the Alexandria database"}, "values": {"refractive_index_at_long_wavelengths": 1.46, "electronic_permittivity": 2.13, "refractive_index_at_589_nm": 1.47, "birefringence_at_long_wavelengths": 0.006, "birefringence_at_589_nm": 0.006, "abbe_number": 89, "onset_of_direct_absorption_at_1_per_μm_eV": 7.59, "onset_above_band_gap_eV": 1.19, "onset_of_direct_absorption_at_10_per_μm_eV": 8.17, "direct_absorption_at_589_nm_per_μm": 0, "efficiency_of_an_ideal_solar_cell_0.5_μm_thick_by_direct_absorption_percent": 0.0}, "ground_state": {"method": "r²SCAN", "program": "dft", "energy_above_hull_meV_per_atom": 58, "magnetic_order": "none"}, "notes_on_the_results": {"notes": ["Every transition is moved up by 1.84 eV, which makes the least direct gap 7.20 eV, as in HSE06. The band gap in HSE06 is 6.41 eV, and without phonons nothing is absorbed between the two.", "The transition across r²SCAN's least direct gap, at Γ, is weak: its Kane energy 2|p|²/m is 0.04 eV, as a mean over polarisations. The first transition at that point whose mean Kane energy is 1 eV or more lies 0.71 eV higher.", "Direct absorption that is under 1 per μm, but can still matter in a thick piece, begins at the least direct gap of 7.20 eV.", "Some polarisation reaches 1 per μm at 7.50 eV, and at 7.81 eV all of them do, a spread of 0.32 eV. The first polarisation lies nearly perpendicular to the ab plane and the last along b, 90° apart."]}, "run_times": {"this_property": ["HSE06 single point with band energies (12 atoms, 36 k-points, bands at 4 k-points): 19 s on 16 vCPUs (AMD EPYC).", "r²SCAN single point with independent-particle optics, 2 runs (12 atoms, 120 k-points): 26 s (1 k-point for the optics, 28 empty bands) and 4.4 min (40 empty bands) on 4 vCPUs (AMD EPYC).", "Together these used 24 vCPU-minutes."]}}